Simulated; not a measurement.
{"series": "Exchange of NMe2 in SnMe(NMe2)3 with a co-reactant, in the gas", "what_changes": "the co-reactant", "about": "These values are gathered from the members' own records, and the series may have further members that aren't given here. A pair of members is compared in the methods that have both. The methods disagree on it if two put it in opposite orders, each by more than any stated margin, and it's otherwise too close to tell if one is within that margin. Signs are counted likewise. A percentage is null where the mean size is within the margin. Agreement between methods doesn't show that they're right.", "quantities": [{"quantity": "the reaction's enthalpy at 298 K, in kJ/mol", "methods_and_checks": ["Single points, in Gaussian bases, on PBE0-D3(BJ) structures, with shared vibrational and spin–orbit terms. CCSD(T) is in a triple-zeta basis, with MP2's correction to quadruple zeta. A member may never have been made. The check that follows covers only the members that are marked as within it. On 30 measured exchange enthalpies (nearly all the mean, per ligand, of replacing all of a centre's halides, methyls or hydrides with HF or water), ωB97M-V is off by a mean of 5 kJ/mol (11%), and passes the marks that were set beforehand."], "members": [{"member": "HF, which leaves F on the centre and gives H–NMe2", "ωB97M-V": -71.2, "PBE0-D3(BJ)": -68.2, "r²SCAN-D4": -78.1, "ωB97M(2)": -69.5, "CCSD(T)": -61.5}, {"member": "NH3, which leaves NH2 on the centre and gives H–NMe2", "ωB97M-V": 1.6, "PBE0-D3(BJ)": 1.3, "r²SCAN-D4": 0.8, "ωB97M(2)": 2.2, "CCSD(T)": 3.4}, {"member": "H2O, which leaves OH on the centre and gives H–NMe2", "ωB97M-V": -27.7, "PBE0-D3(BJ)": -26.0, "r²SCAN-D4": -32.4, "ωB97M(2)": -27.9, "CCSD(T)": -23.6}], "agreement": {"margin": 4.0, "all methods": {"on_each_member's_sign": {"agree": 2, "disagree": 0, "too_close_to_tell": 1}, "on_each_pair's_order": {"agree": 3, "disagree": 0}}, "PBE0-D3(BJ) against ωB97M-V": {"on_each_member's_sign": {"agree": 2, "disagree": 0, "too_close_to_tell": 1}, "on_each_pair's_order": {"agree": 3, "disagree": 0}, "mean_difference": 1.47, "mean_absolute_difference_as_percent_of_the_mean_size": 5.0, "mean_absolute_difference_in_changes_between_members_as_percent_of_their_mean_size": 4.5}, "r²SCAN-D4 against ωB97M-V": {"on_each_member's_sign": {"agree": 2, "disagree": 0, "too_close_to_tell": 1}, "on_each_pair's_order": {"agree": 3, "disagree": 0}, "mean_difference": -4.13, "mean_absolute_difference_as_percent_of_the_mean_size": 12.3, "mean_absolute_difference_in_changes_between_members_as_percent_of_their_mean_size": 8.4}, "ωB97M(2) against ωB97M-V": {"on_each_member's_sign": {"agree": 2, "disagree": 0, "too_close_to_tell": 1}, "on_each_pair's_order": {"agree": 3, "disagree": 0}, "mean_difference": 0.7, "mean_absolute_difference_as_percent_of_the_mean_size": 2.5, "mean_absolute_difference_in_changes_between_members_as_percent_of_their_mean_size": 2.6}, "CCSD(T) against ωB97M-V": {"on_each_member's_sign": {"agree": 2, "disagree": 0, "too_close_to_tell": 1}, "on_each_pair's_order": {"agree": 3, "disagree": 0}, "mean_difference": 5.2, "mean_absolute_difference_as_percent_of_the_mean_size": 15.5, "mean_absolute_difference_in_changes_between_members_as_percent_of_their_mean_size": 10.9}}}, {"quantity": "the saddle point's enthalpy over the separate reactants at 298 K, in kJ/mol", "methods_and_checks": ["Single points, in Gaussian bases, on PBE0-D3(BJ) structures, with shared vibrational and spin–orbit terms. CCSD(T) is in a triple-zeta basis, with MP2's correction to quadruple zeta. A member may never have been made. The check that follows covers only the members that are marked as within it. A check on 9 measured activation energies (of β-hydride elimination from alkyls of B, Al and Ga, and of the decay of SiH4, Si2H6 and GeH4) missed its marks, as only 5 gave a saddle in PBE0. With ωB97M-V added for such saddles, 9 of the same cases give one, and ωB97M-V is off by a mean of 10 kJ/mol (6.3%), and most on Si2H6, whose saddle lies under its products. Its changes between like molecules are 83% off, and too few are clear for a verdict. Any complex of the two reactants isn't calculated here. Where a Lewis acid meets a base such as NH3 or H2O, the barrier from their complex can be higher by 100 kJ/mol or more."], "members": [{"member": "HF, which leaves F on the centre and gives H–NMe2", "note": "The saddle lies below the separate reactants, which first bind to each other.", "ωB97M-V": -59.1, "PBE0-D3(BJ)": -62.8, "r²SCAN-D4": -71.7, "ωB97M(2)": -56.6, "CCSD(T)": -52.4}, {"member": "NH3, which leaves NH2 on the centre and gives H–NMe2", "ωB97M-V": 46.6, "PBE0-D3(BJ)": 35.7, "r²SCAN-D4": 28.6, "ωB97M(2)": 48.1, "CCSD(T)": 47.3}, {"member": "H2O, which leaves OH on the centre and gives H–NMe2", "ωB97M-V": 0.1, "PBE0-D3(BJ)": -5.0, "r²SCAN-D4": -15.6, "ωB97M(2)": 1.9, "CCSD(T)": 3.4}], "agreement": {"margin": 4.0, "all methods": {"on_each_member's_sign": {"agree": 2, "disagree": 0, "too_close_to_tell": 1}, "on_each_pair's_order": {"agree": 3, "disagree": 0}}, "PBE0-D3(BJ) against ωB97M-V": {"on_each_member's_sign": {"agree": 2, "disagree": 0, "too_close_to_tell": 1}, "on_each_pair's_order": {"agree": 3, "disagree": 0}, "mean_difference": -6.57, "mean_absolute_difference_as_percent_of_the_mean_size": 18.6, "mean_absolute_difference_in_changes_between_members_as_percent_of_their_mean_size": 6.8}, "r²SCAN-D4 against ωB97M-V": {"on_each_member's_sign": {"agree": 2, "disagree": 0, "too_close_to_tell": 1}, "on_each_pair's_order": {"agree": 3, "disagree": 0}, "mean_difference": -15.4, "mean_absolute_difference_as_percent_of_the_mean_size": 43.8, "mean_absolute_difference_in_changes_between_members_as_percent_of_their_mean_size": 5.1}, "ωB97M(2) against ωB97M-V": {"on_each_member's_sign": {"agree": 2, "disagree": 0, "too_close_to_tell": 1}, "on_each_pair's_order": {"agree": 3, "disagree": 0}, "mean_difference": 1.93, "mean_absolute_difference_as_percent_of_the_mean_size": 5.5, "mean_absolute_difference_in_changes_between_members_as_percent_of_their_mean_size": 0.9}, "CCSD(T) against ωB97M-V": {"on_each_member's_sign": {"agree": 2, "disagree": 0, "too_close_to_tell": 1}, "on_each_pair's_order": {"agree": 3, "disagree": 0}, "mean_difference": 3.57, "mean_absolute_difference_as_percent_of_the_mean_size": 10.1, "mean_absolute_difference_in_changes_between_members_as_percent_of_their_mean_size": 5.7}}}]}